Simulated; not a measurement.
{"step": "RhO(Cp)* → RhO* + (Cp)*", "abbreviations": {"Cp": "cyclopentadienyl, C5H5"}, "face": "Rh(111)", "about": "Part of a network of reactions for the thermal atomic layer deposition of Rh on itself. The slab was cut from the crystal at rev-vdW-DF2's lattice (a = 3.811 Å), and is 6.6 Å thick, with its lowest 50% of atoms held. In rev-vdW-DF2's tests of this slab with Cl, CO and an adatom, a finer k-mesh than the energies' moved an energy of adsorption by up to 0.01 eV (0.6%), a wider cell (where the site was the same) by 0.04 eV (2.1%), and more held layers by 0.06 eV (3.0%), where the percentages are of those energies' mean size. The clean slab has no moment in rev-vdW-DF2, but r²SCAN+rVV10 has a magnetic state that is 3 meV an atom lower, which isn't used.", "method": "Plane-wave PAW DFT in our DFT code. rev-vdW-DF2 made the structures and vibrations, from starts that learned potentials proposed, and r²SCAN+rVV10, optB88-vdW and RPBE are single points on those structures. optB88-vdW is close kin to rev-vdW-DF2, so their agreement shows little, and RPBE has no dispersion, so it binds large fragments too weakly. A star marks what is adsorbed. Each fragment is alone in its cell on a clean face, where a film that grows is crowded and rough. Energies are electronic, with no zero-point energy unless they say so. The slab is Rh64, with its lowest 32 atoms held, in a cell of 1.01 nm² by 25 Å, with a dipole correction. Its k-mesh is 2×2 shifted for structures and 3×3 shifted for energies, which are extrapolated from a Gaussian smearing of 0.2 eV. Each energy had a search for lower electronic states. rev-vdW-DF2's also tested for a magnet, and the other methods have spin only where it found one. Wavenumbers are with the slab held still, so by the reduced mass the stretch of a bond to one of its atoms is too low, by up to about half where that atom is much the lighter. Reactants and products are each at their lowest found, and apart, from runs that aren't among those timed here. Atoms count as bonded within 1.22 times the sum of their covalent radii plus 0.1 Å, and hollows of different stacking aren't told apart.", "search": "The learned potential PET-MAD began 32 scans, and refined the lowest, which it also tried at 24 other places. Another learned potential climbed from 32 copies of the lowest tops. DFT tried 2 of the lowest paths, and a lower one may exist. Moves between sites and conformers are taken to be faster than the step. One calculator jumped between all these structures, which is the likely cause of any warning on its trajectory's energy.", "known_errors": ["Against 15 barriers of small molecules on Ru, Rh, Ir and NiAl, derived from measurements (three are those of functionals that match molecular beams, one of them RPBE), the mean absolute error was 0.41 eV (46% of the mean size) in rev-vdW-DF2, 0.50 (55%) in r²SCAN+rVV10, 0.35 (39%) in optB88-vdW and 0.16 (18%) in RPBE. On average rev-vdW-DF2 put the 7 from the gas 0.56 eV (77%) too low, the 5 splittings on the surface 0.29 eV (31%) too low and the 3 recombinations 0.28 eV (22%) too high. In rev-vdW-DF2, 29 differences between them of over 0.2 eV (0.87 on average) were 58% off, and 86% had the right sign. So rev-vdW-DF2 missed our pass mark (0.2 eV and 25%, with differences under 50% off and 85% right in sign). RPBE met it. Trends between faces are barely tested. No measured case had a halogen, a precursor or a large ligand, or was on Mo or a silicide.", "In all 26 whole reactions that were checked against tabulated enthalpies (of metal halides, carbonyls and RuO₄), all four methods put the way from the gaseous precursor to the film too far uphill, by a mean 1.6 to 1.9 eV a molecule (47% to 57% of the mean size). Their spread doesn't show this error, and how it's shared among the steps is unknown.", "A random 162 steps were searched again on PET-MAD alone, about three times as hard and from another seed. In rev-vdW-DF2 its top was over 0.1 eV lower (about 14% of a typical barrier) in 24, and that much higher in 11. Only 10 of the lower ones were converged saddles that lead to the products, and those were at most 0.5 eV lower.", "As a test of the program alone, VASP made r²SCAN+rVV10 single points on the same structures for 1099 steps of smaller fragments without spin. Its barriers differed from our DFT code's by a mean 0.004 eV (0.6% of their mean size), and by at most 0.03."], "outcome": "The top is a saddle that was converged on DFT's forces, with a negative curvature along its mode. DFT relaxations from its two sides gave the structures before and after it. Those could stop at 0.05 eV/Å, so either may be a shelf and no true minimum. It's the highest point of a path of several stages, not all of which DFT followed.", "top_above_the_reactants_eV": {"rev-vdW-DF2": 0.78, "r²SCAN+rVV10": 0.89, "optB88-vdW": 0.86, "RPBE": 1.14, "range": "0.36 eV, 39% of their mean size (0.11 eV without RPBE)"}, "reaction_energy_eV": {"rev-vdW-DF2": 0.07, "r²SCAN+rVV10": 0.02, "optB88-vdW": 0.15, "RPBE": 0.62, "range": "0.60 eV, 279% of their mean size (0.13 eV without RPBE)", "signs": "too near zero to tell"}, "rates": {"about": "By transition-state theory, at kT/h over the highest in free energy of the top and the two sides, with no tunnelling, diffusion or count of equivalent paths. Where two fragments meet, a constant is per site, and is to be multiplied by both coverages. The adsorbate's atoms vibrate harmonically on a rigid slab, with imaginary modes and those under 50 cm⁻¹ raised to that, which understates the entropy of what is loosely bound.", "°C": [200, 300, 400], "forward": {"rev-vdW-DF2_zero_point_change_to_the_top_eV": -0.07, "rev-vdW-DF2_prefactor_over_the_top_at_300_°C_per_s": "1.5e+12", "log10_rate_constant_per_s": {"rev-vdW-DF2": [4.6, 5.9, 6.9], "r²SCAN+rVV10": [3.4, 5.0, 6.1], "optB88-vdW": [3.7, 5.2, 6.3], "RPBE": [0.7, 2.7, 4.2], "range": [3.9, 3.2, 2.7], "range_without_RPBE": [1.2, 0.9, 0.8]}}, "backward": {"rev-vdW-DF2_zero_point_change_to_the_top_eV": -0.02, "rev-vdW-DF2_prefactor_over_the_top_at_300_°C_per_s": "8.9e+12", "log10_rate_constant_per_s": {"rev-vdW-DF2": [5.6, 6.9, 7.8], "r²SCAN+rVV10": [3.9, 5.5, 6.6], "optB88-vdW": [5.5, 6.9, 7.8], "RPBE": [7.6, 8.5, 9.2], "range": [3.7, 3.0, 2.6], "range_without_RPBE": [1.7, 1.4, 1.2]}}}, "in_rev-vdW-DF2": {"apart": {"RhO(Cp)*": "Rh to 3 Rh; O to 2 Rh", "RhO*": "Rh to 3 Rh; O to 2 Rh", "(Cp)*": "C to 1 Rh (×5)"}, "along_the_path": {"before": {"eV_against_the_top_on_the_structures_mesh": -0.12, "parting_Rh1–C6_Å": 2.09, "bonded": "Rh to 4 Rh; C to 1 Rh (×4)"}, "top": {"eV_against_the_top_on_the_structures_mesh": 0.0, "parting_Rh1–C6_Å": 2.54, "bonded": "Rh to 4 Rh; C to 1 Rh (×5)"}, "after": {"eV_against_the_top_on_the_structures_mesh": -0.58, "parting_Rh1–C6_Å": 3.26, "bonded": "Rh to 3 Rh; C to 1 Rh (×5)"}}, "at_the_top": {"bonds_to_the_slab_Å": {"Rh1–Rh(s)": [2.43, 2.44, 2.73, 3.08], "C2–Rh(s)": [2.1], "C4–Rh(s)": [2.19], "C6–Rh(s)": [2.22], "C8–Rh(s)": [2.17], "C10–Rh(s)": [2.23]}, "own_bonds_Å": {"C2–C4": 1.47, "Rh1–C6": 2.54, "C4–C6": 1.45, "C6–C8": 1.49, "C2–C10": 1.48, "C8–C10": 1.43, "Rh1–O12": 1.72}, "bader_charge_e": -0.18, "bader_charges_e": {"Rh1": 0.55, "C2": -0.08, "C4": -0.08, "C6": -0.13, "C8": -0.07, "C10": -0.09, "O12": -0.62}, "work_function_eV": {"clean": 5.43, "with_it": 5.03}, "d_band_centre_of_the_bonded_atoms_when_clean_eV": -1.77, "largest_move_of_a_slab_atom_Å": 0.34, "wavenumbers_cm-1": "70i 66 83 122 123 150 173 175 307 348 371 545 588 726 751 780 794 808 833 890 905 906 948 961 1025 1033 1202 1247 1263 1321 1336 2892 3035 3062 3076 3096", "structure_Å": "Rh1 0.00 0.00 1.92; C2 1.43 -4.63 2.08; H3 1.42 -5.61 2.57; C4 0.27 -3.73 2.21; H5 -0.68 -4.08 2.60; C6 0.76 -2.37 2.40; H7 0.25 -1.77 3.18; C8 2.24 -2.41 2.31; H9 2.86 -1.63 2.74; C10 2.64 -3.78 2.16; H11 3.61 -4.17 2.48; O12 -0.03 1.00 3.32; Rh(s) 0.00 -2.63 0.34; Rh(s) -1.44 -0.38 0.01; Rh(s) 1.44 -0.35 -0.02; Rh(s) 0.01 1.97 0.04; Rh(s) 1.36 -5.04 0.03; Rh(s) 2.75 -2.70 0.22"}}, "run_times": ["a search for a fragment's poses with the learned potential PET-MAD (76 atoms): 205 s on 16 vCPUs (AMD EPYC).", "a search for a step's saddles with the learned potential PET-MAD (76 atoms): 1,636 s on 16 vCPUs (AMD EPYC).", "rev-vdW-DF2 search for a saddle and its ends in our DFT code, with the learned potential PET-MAD choosing the steps (76 atoms): 740 s on 16 vCPUs (AMD EPYC).", "rev-vdW-DF2 relaxation of a slab in our DFT code (64 atoms): 27 s on 16 vCPUs (AMD EPYC).", "rev-vdW-DF2 single point on a slab in our DFT code, with a search for lower electronic states, 3 runs (64 to 76 atoms): 18 to 607 s each on 16 vCPUs (AMD EPYC).", "r²SCAN+rVV10 single point on a slab in our DFT code, with a search for lower electronic states, 2 runs (64 to 76 atoms): 101 to 123 s each on 16 vCPUs (AMD EPYC).", "optB88-vdW single point on a slab in our DFT code, with a search for lower electronic states, 2 runs (64 to 76 atoms): 40 to 58 s each on 16 vCPUs (AMD EPYC).", "RPBE single point on a slab in our DFT code, with a search for lower electronic states, 2 runs (64 to 76 atoms): 29 to 63 s each on 16 vCPUs (AMD EPYC).", "searches for saddles and their ends with a learned potential, and not DFT (76 atoms): 34 s on one shared H100.", "rev-vdW-DF2 force constants of an adsorbate by finite differences in our DFT code, 2 runs (76 atoms): 483 to 502 s each on 16 vCPUs (AMD EPYC)."]}